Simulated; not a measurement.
{"formula": "BaFeO3", "space_group": "P6_3/mmc", "property": "altermagnetism and spin splitting", "method": {"name": "r²SCAN+U (U = 2.5 eV on Fe)", "program": "dft", "known_error": "Its classing of a given order agreed with a second analysis for all 137 antiferromagnets in our tests, and r²SCAN overstated the largest splitting by 40% in the one metal that we set against photoemission (Yang et al., arXiv:2405.12575)."}, "notes": ["These values belong to the calculated collinear order, which may well not be the real one, and another order would have others.", "A mean splitting is over a k-mesh with points where symmetry allows no splitting, which in our tests made it typically 5% too low, and can hide most of a small one.", "The search can miss an order that alternates from cell to cell, which would be no altermagnet. In our tests on 166 altermagnets that such a search had put below all other sorts of order, a missed one cut that lead by over 25% in a quarter of them, and lay below the altermagnet in two.", "The remaining notes are on the crystal's structure and ground state.", "r²SCAN+U can choose the wrong magnetic order, or give one to a crystal that really has none."], "caution": "The crystal's structure or ground state is in some doubt; see the notes after the results.", "structure": {"cell": {"a": 5.665, "c": 13.859}, "sites": [["Ba", "2b", 0, 0, 0.25], ["Ba", "4f", "1/3", "2/3", 0.0903], ["Fe", "2a", 0, 0, 0], ["Fe", "4f", "1/3", "2/3", 0.6554], ["O", "6h", 0.5188, 0.0376, 0.25], ["O", "12k", 0.1685, 0.337, 0.5815]], "relaxed_in": "r²SCAN+U (U = 2.5 eV on Fe)", "starting_structure": "a calculated one from the Materials Project"}, "values": {"is_altermagnet": true, "largest_spin_moment_within_a_sphere_μB": 3.8, "wave_type": "g", "mean_splitting_in_the_top_1_eV_of_filled_states_eV": 0.014, "mean_splitting_in_the_bottom_1_eV_of_empty_states_eV": 0.008, "largest_splitting_in_those_filled_states_eV": 0.091, "largest_spin_polarisation_of_a_current_percent": 0, "is_clearly_below_other_sorts_of_order": false, "best_other_order_less_best_altermagnet_meV_per_magnetic_atom": 0.2}, "ground_state": {"method": "r²SCAN+U", "program": "dft", "energy_above_hull_meV_per_atom": 21, "magnetic_order": "antiferromagnetic", "kind_of_order_is_decided_in_this_method": false}, "notes_on_the_results": {"notes": ["In the calculated order, spins are opposed in all of the Fe2–Fe2 pairs at 2.62 Å. An element's sites are numbered as they come in the structure. The real crystal's pattern can be another.", "It is an altermagnet, of g-wave type. No translation or inversion takes one spin's atoms to the other's, but a sixfold screw rotation does. So the two spins' bands are split, with a sign that changes across four surfaces through Γ. Of the orders that were searched, the best that isn't an altermagnet lies within 4 meV per Fe of it, which is too close to rank.", "The splittings leave out spin–orbit coupling, and are between each band and the same band of the other spin at its k-point. The largest splitting found in the top 1 eV of the filled states is 0.091 eV, between −0.98 and −0.89 eV from the Fermi level, at a point near k = (0.25, 0.08, 0.2). Bands are paired in order of energy, which understates a splitting where they cross. By its symmetry, a current is unpolarised in every direction. Here k is in the reciprocal axes of the conventional cell.", "The remaining notes are on the crystal's structure and ground state.", "The crystal lies 21 meV per atom above another structure of this formula, in space group R3m.", "The magnetic order is undecided, since the lowest states are too close to rank with confidence.", "The Fe ions lie on a symmetry axis and, by a rough count from the net moment, may have their d level partly filled, and no run started from a Jahn–Teller distortion that alternates from ion to ion. So r²SCAN+U could have missed a gap that needs such a distortion, or an order of the orbitals or charges.", "The crystal comes out as a metal with its U, which suits insulators: a U favours moments, and an order of charges or orbitals that would open a gap can be missed."]}}